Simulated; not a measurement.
{"formula": "TlCuPuS3", "space_group": "Cmcm", "property": "Bader charges", "method": {"name": "r²SCAN, with Bader's analysis of the density", "program": "our DFT code", "known_error": "In our tests on over 100 crystals, our DFT code's and VASP's mean charges of an element differed by 0.01 e in the median, and by about 0.3 e at most, in perchlorates, where our DFT code's match a calculation with all the electrons."}, "notes": ["A Bader charge is not an oxidation state: in a salt it's usually smaller, and in an alloy it also counts how the atoms share the space.", "Our own script averages the atoms' charges, and gives any maximum of the density on a bond between two like atoms of a non-metal or metalloid to those atoms.", "The values leave out spin–orbit coupling.", "The remaining notes are on the crystal's structure and ground state.", "A partly filled 5f shell has several states in r²SCAN, and a calculation can end in one that is up to 0.1 eV per atom above the lowest, with another gap and another ranking of the magnetic orders.", "r²SCAN puts the filled 5f levels of plutonium too high and the empty ones too low, so the real gap may be much wider than r²SCAN's.", "r²SCAN can choose the wrong magnetic order, or give one to a crystal that really has none."], "caution": "The crystal's structure or ground state is in some doubt; see the notes after the results.", "values": {"mean_charges_e": {"Tl": 0.68, "Cu": 0.48, "Pu": 1.9, "S": -1.02}, "mean_basin_volumes_Å3": {"Tl": 30.0, "Cu": 13.0, "Pu": 18.6, "S": 27.2}}, "structure": {"cell": {"a": 3.986, "b": 13.914, "c": 10.329}, "sites": [["Tl", "4c", 0, 0.2558, 0.25], ["Cu", "4c", 0, 0.5366, 0.25], ["Pu", "4a", 0, 0, 0], ["S", "4c", 0, 0.9416, 0.25], ["S", "8f", 0, 0.3774, 0.5615]], "relaxed_in": "r²SCAN", "starting_structure": "a calculated one from the Open Quantum Materials Database"}, "ground_state": {"method": "r²SCAN", "program": "our DFT code", "energy_above_hull_meV_per_atom": 0, "magnetic_order": "ferromagnetic", "kind_of_order_is_decided_in_this_method": false}, "notes_on_the_results": {"notes": ["The remaining notes are on the crystal's structure and ground state.", "The ground state's moments on plutonium are the spins alone, without the orbital moments that spin–orbit coupling brings. The real moments on plutonium, and their order, may be quite different, or they may vanish.", "The magnetic order is undecided, since the lowest states are too close to rank with confidence."]}, "run_times": {"this_property": ["Our DFT code, r²SCAN single point with Bader charges (12 atoms, 144 k-points, spin-polarised): 42 s on 16 vCPUs (Intel Xeon)."]}}